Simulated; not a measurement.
{"formula": "Pb4Te3I2", "space_group": "C2/m", "property": "spin–orbit splittings at the band edges", "method": {"name": "r²SCAN with spin–orbit coupling", "program": "dft", "known_error": "In our tests on 11 semiconductors with no atom heavier than tellurium, r²SCAN's split-off energies were typically 5% under the measured ones (in Carrier and Wei, arXiv:cond-mat/0403409), while its gaps are usually too narrow, and its spin splittings have had only one test against measurement (Sakano et al., arXiv:1205.3005)."}, "notes": ["The bands, and so the gap, were made self-consistent with spin–orbit coupling, with no atom moved.", "The crystal has an inversion, which with time reversal keeps every level twofold, so no band's spins are split.", "Coordinates of k are in the reciprocal axes of the conventional cell.", "The remaining notes are on the crystal's structure and ground state.", "Without spin–orbit coupling, the gap in r²SCAN+rVV10 of a compound of Pb, Bi or Po can be far wider than the real one, as it is in PbTe and Bi₂Te₃.", "With spin–orbit coupling a gap in r²SCAN+rVV10 is usually too narrow, so it needn't be nearer the real one than the gap without."], "structure": {"cell": {"a": 15.173, "b": 4.582, "c": 11.147, "beta": 118.81}, "sites": [["Pb", "4i", 0.198, 0, 0.2928], ["Pb", "4i", 0.3879, 0, 0.0853], ["Te", "2a", 0, 0, 0], ["Te", "4i", 0.2007, 0, 0.7969], ["I", "4i", 0.4023, 0, 0.5929]], "relaxed_in": "r²SCAN+rVV10", "starting_structure": "a calculated one from the Alexandria database"}, "values": {"r²SCAN_gap_without_the_coupling_eV": 1.4, "r²SCAN_gap_with_the_coupling_eV": 0.55, "valence_top_at": "near k = (0.96, 0, −0.33)", "conduction_bottom_at": "zone-boundary point k = (0, 0, 0.5)", "valence_spin_splitting_meV": 0, "valence_spin_splitting_coefficient_α_eV_Å": 0, "conduction_spin_splitting_meV": 0, "conduction_spin_splitting_coefficient_α_eV_Å": 0}, "ground_state": {"method": "r²SCAN+rVV10", "program": "dft", "energy_above_hull_meV_per_atom": 21, "magnetic_order": "none"}, "notes_on_the_results": {"notes": ["Without the coupling, neither edge is a threefold level that lies clear of the other bands, so no split-off energy is given."]}, "run_times": {"this_property": ["r²SCAN single point, 2 runs (9 atoms): 12 s (30 k-points) and 18 s (108 k-points) on 4 vCPUs (Intel Xeon).", "r²SCAN single point with band energies, 4 runs (9 atoms, 30 k-points): from 14 s (bands at 10 k-points) to 25 s (bands at 35 k-points) on 4 vCPUs (Intel Xeon), summing to 84 s.", "r²SCAN+SOC single point with band energies (9 atoms, 30 k-points, with a search for the band edges over many further k-points): 19 s on 16 vCPUs (Intel Xeon).", "Together these used 13 vCPU-minutes."]}}